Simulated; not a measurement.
{"formula": "La2Pd2Al3", "space_group": "C2/m", "property": "Bader charges", "method": {"name": "r²SCAN, with Bader's analysis of the density", "program": "our DFT code", "known_error": "In our tests on over 100 crystals, our DFT code's and VASP's mean charges of an element differed by 0.01 e in the median, and by about 0.3 e at most, in perchlorates, where our DFT code's match a calculation with all the electrons."}, "notes": ["A Bader charge is not an oxidation state: in a salt it's usually smaller, and in an alloy it also counts how the atoms share the space.", "Our own script averages the atoms' charges, and gives any maximum of the density on a bond between two like atoms of a non-metal or metalloid to those atoms.", "Electrons between the atoms, as in an electride, count as an atom's unless the density has a maximum there."], "structure": {"cell": {"a": 11.134, "b": 4.268, "c": 7.332, "beta": 119.75}, "sites": [["La", "4i", 0.3635, 0, 0.2278], ["Pd", "4i", 0.3643, 0, 0.787], ["Al", "2a", 0, 0, 0], ["Al", "4i", 0.1485, 0, 0.4307]], "relaxed_in": "r²SCAN", "starting_structure": "a calculated one from the Alexandria database"}, "values": {"mean_charges_e": {"La": 1.28, "Pd": -2.43, "Al": 0.76}, "mean_basin_volumes_Å3": {"La": 24.2, "Pd": 28.7, "Al": 15.1}}, "ground_state": {"method": "r²SCAN", "program": "our DFT code", "energy_above_hull_meV_per_atom": 33, "magnetic_order": "none"}, "run_times": {"this_property": ["Our DFT code, r²SCAN single point with Bader charges (7 atoms, 648 k-points): 12 s on 16 vCPUs (AMD EPYC)."]}}